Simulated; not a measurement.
{"formula": "BeSnAsP", "space_group": "I2_12_12_1", "property": "Seebeck coefficient against doping and temperature", "of": {"carriers": "electrons"}, "method": {"name": "Boltzmann equation at a constant relaxation time, on HSE06's bands with spin–orbit coupling, as our own script fitted them to its levels and r²SCAN's", "program": "The DFT code and BoltzTraP2 26.3.1", "known_error": "In our tests on 16 doped crystals with gaps under 1 eV in r²SCAN, it missed 66 measured coefficients by 20 μV/K in the median, and nine in ten by under 70."}, "notes": ["BoltzTraP2 interpolated the bands from 422 k-points that symmetry leaves distinct, and misses further points near the edges by about 2 meV.", "Each mass is that of one parabolic band with as many electrons and the same conductivity or Seebeck coefficient.", "The values without an axis are for grains of all orientations side by side.", "While one sign of carrier conducts, the coefficient depends on how the relaxation time changes with energy, and not on its length. The second set of values has scattering in proportion to the density of states, which in doped crystals missed measurements by more, nearly always falling short, and sometimes had the wrong sign.", "Doping only moves the Fermi level in the static crystal's bands, which is crude at 10²¹ per cm³. Phonon drag and polarons are left out, and whether the crystal can be so doped or so heated isn't calculated."], "structure": {"cell": {"a": 5.509, "b": 5.508, "c": 11.087}, "sites": [["Be", "4c", 0, 0.25, 0.1321], ["Sn", "4c", 0, 0.25, 0.6268], ["As", "4b", 0.25, 0.443, 0], ["P", "4a", 0.2026, 0, 0.25]], "relaxed_in": "r²SCAN", "starting_structure": "a calculated one from the Open Quantum Materials Database"}, "values": {"net_doping_per_cm3": [1e+18, 1e+19, 1e+20, 1e+21], "seebeck_coefficient_microvolt_per_K": {"300 K": [-455, -261, -99, -43], "600 K": [-557, -361, -182, -87], "900 K": [-634, -437, -252, -127]}, "seebeck_coefficient_with_scattering_by_density_of_states_microvolt_per_K": {"300 K": [-397, -206, -54, -16], "600 K": [-487, -291, -112, -30], "900 K": [-546, -349, -163, -49]}, "seebeck_coefficient_by_axis_microvolt_per_K": {"a": {"300 K": [-453, -258, -96, -43], "600 K": [-553, -357, -179, -85], "900 K": [-629, -433, -248, -123]}, "b": {"300 K": [-457, -263, -101, -39], "600 K": [-556, -360, -178, -80], "900 K": [-627, -430, -243, -119]}, "c": {"300 K": [-458, -263, -106, -60], "600 K": [-592, -397, -230, -118], "900 K": [-697, -502, -317, -163]}}, "conductivity_over_relaxation_time_1e18_per_ohm_m_s": {"300 K": [0.084, 0.83, 7.3, 52], "600 K": [0.072, 0.71, 6.6, 52], "900 K": [0.064, 0.64, 6.1, 53]}, "conductivity_over_relaxation_time_by_axis_1e18_per_ohm_m_s": {"a": {"300 K": [0.12, 1.2, 10, 68], "600 K": [0.098, 0.97, 8.9, 68], "900 K": [0.086, 0.85, 8.1, 68]}, "b": {"300 K": [0.12, 1.2, 11, 68], "600 K": [0.1, 1.0, 9.6, 68], "900 K": [0.091, 0.9, 8.6, 68]}, "c": {"300 K": [0.014, 0.14, 1.2, 20], "600 K": [0.014, 0.14, 1.4, 21], "900 K": [0.015, 0.15, 1.6, 22]}}, "undoped_seebeck_coefficient_microvolt_per_K": {"900 K": 3}, "undoped_seebeck_coefficient_with_scattering_by_density_of_states_microvolt_per_K": {"900 K": 297}, "undoped_seebeck_coefficient_by_axis_microvolt_per_K": {"a": {"900 K": -100}, "b": {"900 K": -157}, "c": {"900 K": 559}}, "undoped_conductivity_over_relaxation_time_1e18_per_ohm_m_s": {"900 K": 0.0017}, "undoped_conductivity_over_relaxation_time_by_axis_1e18_per_ohm_m_s": {"a": {"900 K": 0.0021}, "b": {"900 K": 0.0021}, "c": {"900 K": 0.00099}}, "undoped_carriers_of_each_sign_per_cm3": {"900 K": 1.3e+16}, "fermi_level_above_the_conduction_band_bottom_eV": {"300 K": [-0.07, -0.01, 0.09, 0.33], "600 K": [-0.21, -0.08, 0.06, 0.32], "900 K": [-0.37, -0.19, 0.01, 0.3]}, "conductivity_mass_in_electron_masses": {"300 K": [0.34, 0.34, 0.38, 0.54], "600 K": [0.39, 0.39, 0.43, 0.54], "900 K": [0.44, 0.44, 0.46, 0.54]}, "seebeck_mass_in_electron_masses": {"300 K": [0.74, 0.74, 0.77, 1.5], "600 K": [0.82, 0.82, 0.88, 1.5], "900 K": [0.99, 1.0, 1.1, 1.6]}, "highest_power_factor_over_relaxation_time_1e10_W_per_m_K2_s": {"300 K": 9.8, "600 K": 40, "900 K": 85}, "doping_at_that_power_factor_per_cm3": {"300 K": 1e+21, "600 K": 1e+21, "900 K": 1e+21}, "seebeck_coefficient_at_that_power_factor_microvolt_per_K": {"300 K": -43, "600 K": -87, "900 K": -127}, "with_a_coefficient_of_at_least_100_microvolt_per_K": {"highest_power_factor_over_relaxation_time_1e10_W_per_m_K2_s": {"300 K": 7.7, "600 K": 32}, "doping_at_that_power_factor_per_cm3": {"300 K": 5e+19, "600 K": 6e+20}, "seebeck_coefficient_at_that_power_factor_microvolt_per_K": {"300 K": -140, "600 K": -101}}, "gap_of_these_bands_eV": 1.33}, "ground_state": {"method": "r²SCAN", "program": "dft", "energy_above_hull_meV_per_atom": 8, "magnetic_order": "none"}, "notes_on_the_results": {"notes": ["The bands are r²SCAN's, corrected by a fit to HSE06's own levels at 56 k-points. Near the edges the fit misses a point that is left out of it by about 6 meV, on average.", "The bands have a gap of 1.33 eV, against a gap of 0.95 eV in r²SCAN with spin–orbit coupling.", "Within 0.3 eV of their bottom, the conduction bands have minima at a point near k = (0, 0, 0.67) (2 valleys), at the zone-boundary point k = (0, 0, 1) (one valley, 0.21 eV higher) and at Γ (one valley, 0.23 eV higher). Here k is in the reciprocal axes of the conventional cell. Valleys with a barrier of under 15 meV between them count as one.", "The undoped values hang on the gap, and the coefficient above all on the assumption that electrons and holes have the same relaxation time. At 900 K they hold only for a perfect crystal, since a real one's defects can outnumber so few carriers. At 300 and 600 K the gap is too wide for the sums to give them.", "The highest power factor is sought among the dopings of 10¹⁷ to 10²¹ per cm³ that give the coefficient the carriers' own sign, and leave the Fermi level within 0.5 eV of the gap. At 300, 600 and 900 K it is still rising at one of those limits. At 300 and 600 K its coefficient is under 100 μV/K in size, so the carriers' own conduction of heat would leave a poor thermoelectric.", "The remaining notes are on the crystal's structure and ground state.", "At its size, the gap in r²SCAN is typically 20 to 40% too narrow, by our tests, and can be under half the real one."]}, "run_times": {"this_property": ["r²SCAN+SOC single point with band energies, 8 runs (8 atoms, 128 k-points): from 13 s (bands at 6 k-points) to 39 s (bands at 171 k-points) on 16 vCPUs (AMD EPYC), summing to 3.0 min.", "Gaussian-process model of a hybrid's correction to the bands, 3 runs: 2 to 3 s each on 4 vCPUs (AMD EPYC), summing to 7 s.", "HSE06+SOC single point with band energies, 2 runs (8 atoms, 32 k-points, light settings): 2.8 min (bands at 20 k-points) and 3.1 min (bands at 25 k-points) on 16 vCPUs (AMD EPYC).", "BoltzTraP2, band interpolation and Boltzmann transport (8 atoms, 16 bands, 422 irreducible k-points): 31 s on 4 vCPUs (AMD EPYC).", "BoltzTraP2, band interpolation and search for valleys (8 atoms, 16 bands, 422 irreducible k-points): 25 s on 4 vCPUs (AMD EPYC).", "Together these used 2.5 vCPU-hours."]}}